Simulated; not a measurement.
{"formula": "KCaPmBr6", "space_group": "P-31c", "property": "refractive index and optical absorption", "method": {"name": "r²SCAN+rVV10 by independent particles, moved to HSE06's gap, without excitons, local fields, phonons or spin–orbit coupling", "program": "our DFT code", "known_error": "We have no test with 4f electrons held in the core, and in our tests on 54 other crystals with direct gaps over 1.2 eV, it missed the refractive index measured below the gap by 3% on average."}, "notes": ["The 4f electrons of Pm are held in the core, so every transition from or to them is missing, and the real crystal can absorb light below these onsets.", "The onsets rest on HSE06's gap, which is too narrow in such halides, and leave out excitons, which lower a real edge and so take back part of that error. In our tests on five, that gap lay from 1.5 eV under the measured edge of absorption to 0.3 above it.", "The remaining notes are on the crystal's structure and ground state.", "Pm is calculated as trivalent, with its 4f electrons held in the core, so their moment and levels are left out. Its PAW file is pslibrary's, regenerated with an added f projector that was set by agreement with VASP.", "The gap in r²SCAN+rVV10 is usually too narrow, but the 4f levels that are left out, above all Pr's and Tb's, can really lie inside a wide gap, and make the real one narrower still."], "structure": {"cell": {"a": 7.436, "c": 13.595}, "sites": [["K", "2b", 0, 0, 0], ["Ca", "2c", "1/3", "2/3", 0.25], ["Pm", "2d", "2/3", "1/3", 0.25], ["Br", "12i", 0.001, 0.3671, 0.6293]], "relaxed_in": "r²SCAN+rVV10", "starting_structure": "a calculated one from the Alexandria database"}, "values": {"refractive_index_at_long_wavelengths": 1.75, "electronic_permittivity": 3.05, "refractive_index_at_589_nm": 1.78, "refractive_index_at_589_nm_by_polarisation": {"across c": 1.79, "along c": 1.77}, "birefringence_at_long_wavelengths": 0.013, "birefringence_at_589_nm": 0.014, "abbe_number": 31, "onset_of_direct_absorption_at_1_per_μm_eV": 5.56, "onset_above_band_gap_eV": 0.08, "onset_of_direct_absorption_at_10_per_μm_eV": 5.66, "direct_absorption_at_589_nm_per_μm": 0, "efficiency_of_an_ideal_solar_cell_0.5_μm_thick_by_direct_absorption_percent": 0.0}, "ground_state": {"method": "r²SCAN+rVV10", "program": "our DFT code", "energy_above_hull_meV_per_atom": 36, "magnetic_order_without_4f_moments": "none"}, "notes_on_the_results": {"notes": ["Every transition is moved up by 0.75 eV, which makes the least direct gap 5.55 eV, as in HSE06. The band gap in HSE06 is 5.48 eV, and without phonons nothing is absorbed between the two.", "The transition across r²SCAN+rVV10's least direct gap, at M, is forbidden or nearly so: its Kane energy 2|p|²/m is under 0.01 eV. The first transition at that point whose mean Kane energy is 1 eV or more lies 0.40 eV higher.", "The polarisations' onsets lie close together: their spread, from where one reaches 1 per μm to where all do, is 0.03 eV.", "Up to 13 eV, the mean ε₂, smoothed by 0.1 eV, has peaks of 4.0 at 6.1 eV, 4.8 at 8.1 eV and 4.3 at 8.8 eV."]}, "run_times": {"this_property": ["Our DFT code, HSE06 single point with band energies (18 atoms, 12 k-points, bands at 3 k-points): 4.5 min on 16 vCPUs (Intel Xeon).", "Our DFT code, r²SCAN+rVV10 single point with independent-particle optics (18 atoms, 32 k-points, 202 bands, k·p interpolation between the k-points): 2.8 min on 4 vCPUs (Intel Xeon).", "Our DFT code, r²SCAN+rVV10 single point with independent-particle optics (18 atoms, 32 k-points, 1 k-point for the optics, 79 empty bands): 74 s on 4 vCPUs (Intel Xeon).", "Together these used 89 vCPU-minutes."]}}